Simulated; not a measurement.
{"formula": "C18H32CdN6O8", "space_group": "C2", "property": "point defect", "of": {"defect": "H vacancy", "site": ["H", "4c", 0.2519, 0.3212, 0.7971]}, "method": {"name": "r²SCAN+rVV10 supercell at one k-point, searched from several starting structures in PBEsol, corrected for its size, and set against HSE06's band edges", "program": "VASP 6.6.1, with our DFT code for the band edges and the permittivity, and pydefect 0.10.1 for the correction"}, "notes": ["The remaining notes are on the crystal's structure and ground state.", "The gap in r²SCAN+rVV10 is typically 20 to 30% too narrow, by our tests."], "caution": "Some of these results are doubtful; see the notes after them.", "values": {"stable_charges": null, "transition_levels": null, "formation_energy_with_fermi_level_at_valence_band_top_eV": null, "formation_energy_with_fermi_level_in_mid_gap_eV": null}, "structure": {"cell": {"a": 25.665, "b": 5.437, "c": 8.975, "beta": 107.25}, "sites": [["N", "4c", 0.045, 0, 0.9346], ["N", "4c", 0.1371, 0.5569, 0.5467], ["N", "4c", 0.154, 0.3014, 0.8255], ["H", "4c", 0.012, 0.1436, 0.6432], ["H", "4c", 0.0151, 0.8777, 0.8812], ["H", "4c", 0.0304, 0.8294, 0.6422], ["H", "4c", 0.0703, 0.0578, 0.5866], ["H", "4c", 0.0651, 0.9175, 0.0374], ["H", "4c", 0.0997, 0.854, 0.4088], ["H", "4c", 0.1123, 0.8956, 0.8612], ["H", "4c", 0.1278, 0.3761, 0.5488], ["H", "4c", 0.1485, 0.8117, 0.2111], ["H", "4c", 0.1674, 0.145, 0.7849], ["H", "4c", 0.1758, 0.6468, 0.9156], ["H", "4c", 0.1829, 0.5463, 0.307], ["H", "4c", 0.1952, 0.8384, 0.4007], ["H", "4c", 0.2334, 0.1347, 0.1544], ["H", "4c", 0.239, 0.9252, 0.0092], ["H", "4c", 0.2519, 0.3212, 0.7971], ["Cd", "2a", 0, 0.3339, 0], ["C", "4c", 0.0464, 0.0164, 0.6657], ["C", "4c", 0.0748, 0.5134, 0.2862], ["C", "4c", 0.0804, 0.0358, 0.8362], ["C", "4c", 0.1071, 0.2887, 0.8637], ["C", "4c", 0.1179, 0.6769, 0.3955], ["C", "4c", 0.1643, 0.7208, 0.3239], ["C", "4c", 0.1661, 0.6733, 0.6749], ["C", "4c", 0.1838, 0.5267, 0.8273], ["C", "4c", 0.2448, 0.4735, 0.8679], ["O", "4c", 0.0428, 0.6245, 0.1697], ["O", "4c", 0.0747, 0.2885, 0.3106], ["O", "4c", 0.0864, 0.4652, 0.9113], ["O", "4c", 0.1802, 0.8916, 0.6753]], "relaxed_in": "r²SCAN+rVV10", "starting_structure": "a measured one from the Crystallography Open Database"}, "ground_state": {"method": "r²SCAN+rVV10", "program": "our DFT code", "energy_above_hull_meV_per_atom": 110, "magnetic_order": "none"}, "notes_on_the_results": {"notes": ["Charges from +3 to −1 were calculated, in a supercell of 130 atoms whose images lie 10.5 Å apart. There, at one mean-value k-point, away from Γ, VASP relaxed twelve defect structures with PBEsol, and then, with r²SCAN+rVV10, the best at each charge that the defect held. A relaxation stops, often at its first step in the second functional, once it is predicted to gain under 4 meV more in the first or 8 meV in the second, and that gain is counted. One that runs out of steps may have up to 50 meV left. The size correction (after Kumagai and Oba) uses a static permittivity of 3.1 to 3.9 by axis. Of two sites it is on the one that is lowest at a charge of +1, by 2.67 eV in PBEsol. Its other charges were started only there, and on another site its levels may differ. Of the 16 sites that H has, only three were calculated.", "The band edges are HSE06's, by our DFT code, 6.3 eV apart. Aligned by the mean electrostatic potential, HSE06's valence-band top lies 0.74 eV below r²SCAN+rVV10's, and its conduction-band bottom 0.47 eV above r²SCAN+rVV10's, whose gap is 5.07 eV with the supercell's settings. Unless it is said below, a deep level stays put while those edges move, so its depth changes by that edge's shift.", "The defect's levels aren't settled, since at a charge of +3 a run didn't finish or didn't settle.", "The study goes on without counting those runs of the defect, so none of the numbers below is settled. That leaves no calculated state at a charge of +3, though one there may be stable. It may lie far lower, so any formation energy below may be far too high, and any charge beyond those that were calculated is a guess. As the Fermi level rises through the gap, the defect's charge goes from +1 to 0, then −1. (+1/0) lies 2.16 eV above the valence-band top and 4.12 eV below the conduction-band bottom. (0/−1) lies 4.45 eV above the valence-band top and 1.83 eV below the conduction-band bottom.", "At a charge of +1, one H atom nearby moves 1.6 Å away from the site, and then has 1 O at 0.98 Å. At a charge of 0, with one unpaired electron and 78% of the atoms' spin on one C, one H atom nearby moves 2.0 Å, into the empty site (so that the vacancy is then on that atom's site), and then has 1 C at 1.08 Å, while one other H atom moves 1.2 Å. At a charge of −1, one H atom nearby moves 1.6 Å, into the empty site (so that the vacancy is then on that atom's site), and then has 1 C at 1.10 Å, while one other H atom moves 1.6 Å.", "Formation energy, not settled: 1.84 eV with the Fermi level in mid-gap (−0.32 eV at the valence-band top and 0.01 eV at the conduction-band bottom), with a chemical potential, counted from the element at 0 K, of −0.32 eV for H, in equilibrium with elemental C, solid NH₃·H₂O, solid CH₄ from the Materials Project and solid H₂O from the Materials Project. By these energies the crystal can't form from H₂, N₂ and O₂ at 1000 K and 1 bar (−0.71 eV for H, −1.03 eV for N and −1.10 eV for O), so, of the growths that its competing phases allow, the one that needs the least of those gases is taken, whether or not it is the best. Where the energy is below zero, the defect would form until it had moved the Fermi level. These energies put the crystal 110 meV per atom above its competing phases of other formulas, so it is taken as level with them, which narrows the chemical potentials' range or fixes them.", "At a charge of +1 the defect can capture an electron from the conduction-band bottom, which frees 4.12 eV. Its luminescence isn't settled, since its levels aren't, so these numbers are only for information. The atoms then rearrange, by 6.2 amu^½ Å in mass-weighted distance, and give 2.04 eV to phonons, so the emission peaks at 2.09 eV. Of that relaxation, 0.21 eV is the correction for the cell's size, mostly for the ions' polarisation beyond it. The motion and its forces are only those within the cell. An atom moves by 1.5 Å or more, so that distance is too long if a like site lies nearer. By the forces that set off that motion, the phonons' mean energy is 69 meV, and so the Huang–Rhys factor is 29. That makes the band 0.88 eV wide at half its height in the cold, and 0.95 eV at 300 K. The two states' parabolas cross 0.53 eV up, which is the classical barrier to capture without light. Any error in HSE06's gap passes into these energies.", "At a charge of +3 at least one starting structure didn't settle, or rearranged the whole cell, and is left out. It didn't settle on every site, so a lower one may have been missed.", "At a charge of 0 and −1 the vacancy has moved from the site that is named to a neighbouring one, which may be of another kind. Only the nearest neighbours are listed, so longer bonds may be left out."], "on_the_method": {"known_error": "This sort of defect wasn't checked systematically, but donors' levels deeper than 0.1 eV were 0.4 eV from measured ones on average, and anion vacancies' 0.6 eV; formation energies were 0.5 eV off for Schottky and Frenkel pairs, nearly all in halides, and a like calculation of neutral oxygen vacancies was 0.8 eV off."}}, "run_times": {"this_property": ["Our DFT code, r²SCAN single point, 2 runs (65 atoms): 12 s (15 k-points) and 27 s (80 k-points) on 16 vCPUs (AMD EPYC).", "Our DFT code, r²SCAN single point with band energies, 3 runs (65 atoms, 15 k-points): from 21 s (bands at 25 k-points) to 44 s (bands at 44 k-points) on 16 vCPUs (AMD EPYC), summing to 95 s.", "Our DFT code, HSE06 single point with band energies (65 atoms, 15 k-points, bands at 5 k-points): 6.6 min on 16 vCPUs (AMD EPYC).", "Our DFT code, r²SCAN single point with band energies (65 atoms, 36 k-points, bands at 4 k-points): 17 s on 16 vCPUs (AMD EPYC).", "Our DFT code, r²SCAN DFPT Γ-point phonons, permittivity and Born charges with their ground state (65 atoms, 15 k-points, further k-points of its own for the field's response): 3.5 min on 16 vCPUs (AMD EPYC).", "pydefect, finite-size charge corrections, 12 runs: 2 to 4 s each on 4 vCPUs, summing to 29 s.", "Its runs, timed or not, include those on the perfect crystal, and any on an element, but not those behind its hull of competing phases."]}}